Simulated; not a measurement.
{"formula": "Bi2MnSe4", "space_group": "Fd-3m", "property": "orbital make-up of the electronic states", "method": {"name": "r²SCAN+rVV10, with Löwdin's projections of the states", "program": "our DFT code", "known_error": "In our tests on 61 crystals, our DFT code and VASP agreed within 0.05 eV on a centre and 1 point on a share nine times in ten, but another choice of orbitals often changes a share by 10 to 60% of itself, and typically moves a centre by 0.1 eV, or by 0.3 for an early metal's d and 0.7 for a metal's p."}, "notes": ["Our DFT code projects the states on free atoms' orbitals, made orthogonal by Löwdin's method, and our own script averages over energy, so counts and shares are approximate.", "A shell's centre is the mean energy of the middle 80% of its filled states, over all its element's atoms, and its marks are the means around their 10% and 90% points. Its count includes its share of the bonds, so a formally empty shell has one too.", "Energies are from the valence-band top, and states are counted down to −12 eV, or −17 for Bi 6s, Bi 6p and Se 4p. A shell may have gaps between its marks, so its centre is a mean and needn't be a level. Weight in a distant band can pull a mark far out, and the centre too.", "The shares of the highest filled and the lowest empty state are means over any states that are degenerate with them. Those within 0.3 eV can differ, since a flatter band nearby can outweigh that state.", "The rest of the states lies in shells that aren't named, such as most elements' outer s, or in no orbital, as between the atoms. At the lowest empty state it is so large that the named shells are a poor description. Most metals' empty p shells aren't projected on, so their neighbours' counts and shares take in part of that weight.", "These states are calculated without spin–orbit coupling, which would split Bi 6p and Se 4p.", "The remaining notes are on the crystal's structure and ground state.", "Without spin–orbit coupling, the gap in r²SCAN+rVV10 of a compound of Pb, Bi or Po can be far wider than the real one, as it is in PbTe and Bi₂Te₃.", "With spin–orbit coupling a gap in r²SCAN+rVV10 is usually too narrow, so it needn't be nearer the real one than the gap without.", "r²SCAN+rVV10 can choose the wrong magnetic order, or give one to a crystal that really has none."], "caution": "The crystal's structure or ground state is in some doubt; see the notes after the results.", "structure": {"origin_choice": 2, "cell": {"a": 11.712}, "sites": [["Bi", "16c", 0, 0, 0], ["Mn", "8b", 0.375, 0.375, 0.375], ["Se", "32e", 0.25, 0.25, 0.25]], "relaxed_in": "r²SCAN+rVV10", "starting_structure": "a calculated one from the Alexandria database"}, "values": {"filled_shells": {"Bi 6s": {"electrons_per_atom": 2.0, "centre_eV": -10.05, "lower_mark_eV": -13.4, "upper_mark_eV": -3.0}, "Bi 6p": {"electrons_per_atom": 2.3, "centre_eV": null, "lower_mark_eV": null, "upper_mark_eV": -1.7}, "Mn 3d": {"electrons_per_atom": 5.3, "centre_eV": -2.76, "lower_mark_eV": -3.9, "upper_mark_eV": -0.9}, "Se 4p": {"electrons_per_atom": 4.7, "centre_eV": -2.17, "lower_mark_eV": -4.5, "upper_mark_eV": -0.4}}, "shares_within_0.3_eV_of_the_valence_band_top_percent": {"Se 4p": 77, "Bi 6s": 10, "Mn 3d": 9, "Bi 6p": 2, "the rest": 2}, "shares_within_0.3_eV_of_the_conduction_band_bottom_percent": {"Bi 6p": 49, "Se 4p": 10, "Mn 3d": 8, "the rest": 32}, "shares_of_the_highest_filled_state_percent": {"Se 4p": 84, "Bi 6s": 11, "Mn 3d": 3, "Bi 6p": 1, "the rest": 1}, "shares_of_the_lowest_empty_state_percent": {"Bi 6p": 39, "Se 4p": 9, "the rest": 51}}, "ground_state": {"method": "r²SCAN+rVV10", "program": "our DFT code", "energy_above_hull_meV_per_atom": 51, "magnetic_order": "antiferromagnetic"}, "notes_on_the_results": {"notes": ["Part of Bi 6p lies far down, among the s bands, which pull its lower mark down to −11.0 eV, and can pull its centre too, which comes out at −3.93 eV, so neither is given as a value.", "The remaining notes are on the crystal's structure and ground state.", "Another structure of this formula, one from the Materials Project in space group C2/m, lies 50 meV per atom below the crystal."]}, "run_times": {"this_property": ["Our DFT code, r²SCAN+rVV10 single point with density of states (14 atoms, 4×4×4 k-mesh, 8×8×8 k-mesh for the density of states, spin-polarised): 51 s on 16 vCPUs (AMD EPYC)."]}}